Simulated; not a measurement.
{"formula": "Ir5B4", "space_group": "P6_3/mmc", "property": "shifts of the vibrations at Γ with pressure", "method": {"name": "harmonic modes at Γ, from force constants by perturbation theory in r²SCAN, in cells with 2% less and more volume, with the shape and atoms relaxed", "program": "The DFT code, with our own scripts for the modes and their slopes", "known_error": "In our only test on a metal, Sb, the slope was nearly twice the measured one, while in 14 insulators without moments, half of 62 measured slopes, all under 10 cm⁻¹ per GPa, were met within 0.4."}, "notes": ["A Grüneisen parameter is −d ln ν/d ln V, and a slope is that times the frequency over the bulk modulus, both at zero pressure and 0 K.", "In our tests, two codes' Grüneisen parameters differed by up to 0.15 for lines above 170 cm⁻¹, and mostly by up to 0.4 for those from 90 to 150, and none under 90 was compared. For a line near 90 cm⁻¹ that pressure softens fast, they were −5.9 and −4.4.", "In our tests on 20 non-magnetic metals in r²SCAN, 1.5 times the k-points along each axis changed the highest line's Grüneisen parameter by 3% or less in 18, and by 10 and 14% in the other two.", "The k-points can move a metal's low modes far: in our tests a denser mesh raised one by half in one metal, and made a large imaginary one real in another.", "The values leave out spin–orbit coupling."], "caution": "Some of these results are doubtful; see the notes after them.", "values": {"highest_mode_slope_cm-1_per_GPa": 2.4, "highest_mode_gruneisen_parameter": 1.39, "least_gruneisen_parameter_of_modes_from_50_cm-1": 1.38, "modes": [{"frequency_cm-1": 56, "symmetry": "E2g", "allowed_in": "Raman", "gruneisen_parameter": 3.0, "slope_cm-1_per_GPa": 0.5, "kinetic_energy_and_motion": "Ir 97%"}, {"frequency_cm-1": 57, "symmetry": "E2u", "allowed_in": "neither Raman nor infrared", "gruneisen_parameter": 2.6, "slope_cm-1_per_GPa": 0.5, "kinetic_energy_and_motion": "Ir 96%"}, {"frequency_cm-1": 75, "symmetry": "B2u", "allowed_in": "neither Raman nor infrared", "gruneisen_parameter": 1.9, "slope_cm-1_per_GPa": 0.5, "kinetic_energy_and_motion": "Ir 98%"}, {"frequency_cm-1": 76, "symmetry": "B1g", "allowed_in": "neither Raman nor infrared", "gruneisen_parameter": 3.0, "slope_cm-1_per_GPa": 0.7, "kinetic_energy_and_motion": "Ir 98%"}, {"frequency_cm-1": 92, "symmetry": "E1u", "allowed_in": "infrared", "gruneisen_parameter": 3.5, "slope_cm-1_per_GPa": 1.0, "kinetic_energy_and_motion": "Ir 97%"}, {"frequency_cm-1": 106, "symmetry": "E1g", "allowed_in": "Raman", "gruneisen_parameter": 2.8, "slope_cm-1_per_GPa": 0.9, "kinetic_energy_and_motion": "Ir 98%"}, {"frequency_cm-1": 118, "symmetry": "A2u", "allowed_in": "infrared", "gruneisen_parameter": 4.1, "slope_cm-1_per_GPa": 1.5, "kinetic_energy_and_motion": "Ir 91%"}, {"frequency_cm-1": 118, "symmetry": "E2u", "allowed_in": "neither Raman nor infrared", "gruneisen_parameter": 3.8, "slope_cm-1_per_GPa": 1.4, "kinetic_energy_and_motion": "Ir 98%"}, {"frequency_cm-1": 137, "symmetry": "E2g", "allowed_in": "Raman", "gruneisen_parameter": 2.6, "slope_cm-1_per_GPa": 1.1, "kinetic_energy_and_motion": "Ir 98%"}, {"frequency_cm-1": 139, "symmetry": "A1g", "allowed_in": "Raman", "gruneisen_parameter": 2.2, "slope_cm-1_per_GPa": 1.0, "kinetic_energy_and_motion": "Ir 100%"}, {"frequency_cm-1": 142, "symmetry": "E1u", "allowed_in": "infrared", "gruneisen_parameter": 3.4, "slope_cm-1_per_GPa": 1.5, "kinetic_energy_and_motion": "Ir 100%"}, {"frequency_cm-1": 152, "symmetry": "E1g", "allowed_in": "Raman", "gruneisen_parameter": 2.4, "slope_cm-1_per_GPa": 1.2, "kinetic_energy_and_motion": "Ir 95%"}, {"frequency_cm-1": 155, "symmetry": "E2g", "allowed_in": "Raman", "gruneisen_parameter": 2.7, "slope_cm-1_per_GPa": 1.3, "kinetic_energy_and_motion": "Ir 97%"}, {"frequency_cm-1": 168, "symmetry": "B2u", "allowed_in": "neither Raman nor infrared", "gruneisen_parameter": 3.1, "slope_cm-1_per_GPa": 1.6, "kinetic_energy_and_motion": "Ir 92%"}, {"frequency_cm-1": 184, "symmetry": "B1g", "allowed_in": "neither Raman nor infrared", "gruneisen_parameter": 2.12, "slope_cm-1_per_GPa": 1.2, "kinetic_energy_and_motion": "Ir 98%"}, {"frequency_cm-1": 211, "symmetry": "A2u", "allowed_in": "infrared", "gruneisen_parameter": 2.25, "slope_cm-1_per_GPa": 1.5, "kinetic_energy_and_motion": "Ir 92%"}, {"frequency_cm-1": 219, "symmetry": "A1g", "allowed_in": "Raman", "gruneisen_parameter": 1.97, "slope_cm-1_per_GPa": 1.4, "kinetic_energy_and_motion": "Ir 99%"}, {"frequency_cm-1": 229, "symmetry": "B1g", "allowed_in": "neither Raman nor infrared", "gruneisen_parameter": 1.98, "slope_cm-1_per_GPa": 1.4, "kinetic_energy_and_motion": "Ir 99%"}, {"frequency_cm-1": 242, "symmetry": "A2u", "allowed_in": "infrared", "gruneisen_parameter": 2.41, "slope_cm-1_per_GPa": 1.9, "kinetic_energy_and_motion": "B 82%, Ir 18%; stretches Ir–B"}, {"frequency_cm-1": 288, "symmetry": "B1g", "allowed_in": "neither Raman nor infrared", "gruneisen_parameter": 2.04, "slope_cm-1_per_GPa": 1.9, "kinetic_energy_and_motion": "B 97%; stretches Ir–B"}, {"frequency_cm-1": 299, "symmetry": "B2u", "allowed_in": "neither Raman nor infrared", "gruneisen_parameter": 2.97, "slope_cm-1_per_GPa": 2.8, "kinetic_energy_and_motion": "B 90%; stretches Ir–B"}, {"frequency_cm-1": 352, "symmetry": "A1g", "allowed_in": "Raman", "gruneisen_parameter": 2.29, "slope_cm-1_per_GPa": 2.5, "kinetic_energy_and_motion": "B 99%; stretches Ir–B"}, {"frequency_cm-1": 377, "symmetry": "A2u", "allowed_in": "infrared", "gruneisen_parameter": 2.73, "slope_cm-1_per_GPa": 3.3, "kinetic_energy_and_motion": "B 97%; stretches Ir–B"}, {"frequency_cm-1": 393, "symmetry": "B1g", "allowed_in": "neither Raman nor infrared", "gruneisen_parameter": 2.58, "slope_cm-1_per_GPa": 3.2, "kinetic_energy_and_motion": "B 99%; stretches Ir–B"}, {"frequency_cm-1": 465, "symmetry": "B2u", "allowed_in": "neither Raman nor infrared", "gruneisen_parameter": 2.52, "slope_cm-1_per_GPa": 3.7, "kinetic_energy_and_motion": "B 100%"}, {"frequency_cm-1": 465, "symmetry": "A1g", "allowed_in": "Raman", "gruneisen_parameter": 2.54, "slope_cm-1_per_GPa": 3.8, "kinetic_energy_and_motion": "B 100%"}, {"frequency_cm-1": 480, "symmetry": "E2u", "allowed_in": "neither Raman nor infrared", "gruneisen_parameter": 2.13, "slope_cm-1_per_GPa": 3.2, "kinetic_energy_and_motion": "B 98%; stretches Ir–B"}, {"frequency_cm-1": 481, "symmetry": "E2g", "allowed_in": "Raman", "gruneisen_parameter": 2.31, "slope_cm-1_per_GPa": 3.5, "kinetic_energy_and_motion": "B 97%; stretches Ir–B"}, {"frequency_cm-1": 483, "symmetry": "E1u", "allowed_in": "infrared", "gruneisen_parameter": 2.25, "slope_cm-1_per_GPa": 3.5, "kinetic_energy_and_motion": "B 97%; stretches Ir–B"}, {"frequency_cm-1": 483, "symmetry": "E1g", "allowed_in": "Raman", "gruneisen_parameter": 2.14, "slope_cm-1_per_GPa": 3.3, "kinetic_energy_and_motion": "B 98%; stretches Ir–B"}, {"frequency_cm-1": 550, "symmetry": "E2g", "allowed_in": "Raman", "gruneisen_parameter": 1.39, "slope_cm-1_per_GPa": 2.4, "kinetic_energy_and_motion": "B 95%; stretches Ir–B"}, {"frequency_cm-1": 552, "symmetry": "E1u", "allowed_in": "infrared", "gruneisen_parameter": 1.38, "slope_cm-1_per_GPa": 2.4, "kinetic_energy_and_motion": "B 95%; stretches Ir–B"}, {"frequency_cm-1": 552, "symmetry": "E1g", "allowed_in": "Raman", "gruneisen_parameter": 1.38, "slope_cm-1_per_GPa": 2.4, "kinetic_energy_and_motion": "B 95%; stretches Ir–B"}, {"frequency_cm-1": 554, "symmetry": "E2u", "allowed_in": "neither Raman nor infrared", "gruneisen_parameter": 1.39, "slope_cm-1_per_GPa": 2.4, "kinetic_energy_and_motion": "B 95%; stretches Ir–B"}], "bulk_modulus_GPa": 315, "percent_change_of_axes_for_1_percent_of_volume": {"a": 0.24, "c": 0.51}}, "measured": ["Measured on Ir5B4 (I41/a): bulk modulus 310 GPa (powder, synchrotron XRD in diamond anvil cell)."], "structure": {"cell": {"a": 3.499, "c": 18.861}, "sites": [["Ir", "2c", "1/3", "2/3", 0.25], ["Ir", "4e", 0, 0, 0.1492], ["Ir", "4f", "1/3", "2/3", 0.0478], ["B", "4f", "1/3", "2/3", 0.5787], ["B", "4f", "1/3", "2/3", 0.6945]], "relaxed_in": "r²SCAN", "starting_structure": "a guess, made by putting other elements into another crystal's structure, and relaxing or resizing it with learned potentials"}, "ground_state": {"method": "r²SCAN", "program": "dft", "energy_above_hull_meV_per_atom": 46, "magnetic_order": "none"}, "notes_on_the_results": {"notes": ["If it's really a metal, free electrons largely hide the infrared lines.", "A separate calculation of its harmonic spectrum, by frozen waves, found no imaginary mode at its own wavevectors."]}, "run_times": {"this_property": ["r²SCAN relaxation in a fixed cell, 5 runs (18 atoms, 588 k-points): from 11 s (3 steps) to 31 s (5 steps) on 16 vCPUs, summing to 1.8 min.", "r²SCAN DFPT Γ-point phonons with their ground state, 3 runs (18 atoms, 588 k-points): 17 to 20 min each on 16 vCPUs (Intel Xeon), summing to 56 min.", "Together these used 15 vCPU-hours."]}}